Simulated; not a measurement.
{"formula": "TiNbMn2", "space_group": "Fm-3m", "property": "magnetic ground state among collinear orders", "method": {"name": "r²SCAN", "program": "dft", "known_error": "On metals of V to Ni other than oxides and halides in our tests, it told rightly whether a magnet has a net moment or is an antiferromagnet in 82 of 96, made strong magnets' net moments 14% too large on average, and gave moments to 13 of 22 that have no magnetic order. Its competing phases and elements may have used any of our builds. Put on one zero, their energies agreed within 0.13 meV per atom in nine of ten, but about one magnetic run in fifty ended in another state."}, "notes": ["The moments are spins alone, and a site's is that within a sphere whose radius is about 0.4 of its atom's shortest bond.", "Moments that are too large can reverse the polarisation's sign, as they do in iron.", "In our tests r²SCAN made most magnetic metals' net moments too large, a few by over half. A weak moment can be several times too large, and even a large one may not be real."], "caution": "Some of these results are doubtful; see the notes after them.", "structure": {"cell": {"a": 6.028}, "sites": [["Ti", "4a", 0, 0, 0], ["Nb", "4b", 0.5, 0.5, 0.5], ["Mn", "8c", 0.25, 0.25, 0.25]], "relaxed_in": "r²SCAN", "starting_structure": "a calculated one from the Open Quantum Materials Database"}, "values": {"magnetic_order": "ferrimagnetic", "kind_of_order_is_decided_in_this_method": true, "net_moment_μB_per_formula_unit": 0.61, "magnetisation_T": 0.13, "site_moments_μB": {"Ti": -0.43, "Nb": -0.31, "Mn": 0.82}, "spin_polarisation_at_fermi_level_percent": -44, "list_of_orders": [{"order": "the ground state's order (spins opposed in all of the Mn–Ti pairs at 2.61 Å)", "energy_meV_per_magnetic_atom": 0}, {"order": "no moments", "energy_meV_per_magnetic_atom": 25}]}, "ground_state": {"method": "r²SCAN", "program": "dft", "energy_above_hull_meV_per_atom": 36}, "notes_on_the_results": {"notes": ["By their coarse meshes of k-points, the list's energies can be several meV off.", "The polarisation is averaged over about 0.1 eV, and is negative since it favours the minority spin.", "Spins are opposed in all of the Mn–Ti pairs at 2.61 Å and in none of the Mn–Mn pairs at 3.01 Å.", "This is the lowest state found from 18 collinear starts. The list's distances and energies, per Ti or Mn atom, are from rougher runs with fewer k-points, on the structure relaxed from parallel spins. Some spins of a parallel start turned over by themselves, so there is no relaxed parallel state to compare with."]}}